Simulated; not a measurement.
{"property": "hyperfine couplings of a paramagnetic defect, as ESR and ENDOR would see them", "host": "zinc-blende InP", "formula": "InP", "defect": "Co on a site of In", "symbol": "Co_In", "charge": -1, "spin_S": "3/2", "method": "Every coupling is calculated by DFT, and not measured, in the plane-wave PAW program VASP 6.6.1 (a patched build), with the tensors as in Szász, Hornos, Marsman and Gali (Phys. Rev. B 88, 075202). Each is under its method's name: the screened hybrid HSE06; DD-PBE0, an unscreened hybrid with a share of 1/ε∞ = 0.103 of exact exchange (with ε∞ from r²SCAN in our DFT code); the meta-GGA r²SCAN; or the GGA PBEsol. With less exact exchange a trapped carrier tends to spread further. The cell has 216 sites, on r²SCAN's lattice from our DFT code, with one mean-value k-point, a cutoff of 400 eV and the PAW files Co_pv, In and P_GW. The starting structure and the spin came from an earlier search over sites, shapes and spins, in r²SCAN and HSE06 in our DFT code. HSE06 relaxed it at that spin, aiming at forces under 0.05 eV/Å. Each method was then made self-consistent at that one structure and spin, from HSE06's orbitals. To show the one k-point's error, which is probably smaller in the hybrids, PBEsol was also run on a 2×2×2 Monkhorst–Pack mesh. The contact term includes VASP's perturbative term for the core's polarisation at Co, which VASP finds with a GGA's potential in every method. It leaves out the frozen core's polarisation at In and P. No quadrupole coupling is given for In, as the field gradient there depends too much on the PAW file or on spin–orbit coupling. No zero-field splitting is given, since this method can't give one for spins on heavier atoms or on separate anions. The calculation is scalar-relativistic, with no spin–orbit coupling, and so has no g shift and no orbital term. It has no vibrations either. Nuclear spins, moments and abundances are from EasySpin's table, after Stone (IAEA INDC(NDS)-0658 and 0650).", "lab_check": "For transition-metal guests' own nuclei, the method missed its check against 28 measured couplings: HSE06's median error in a coupling's size was 39%, with 8 within 30%. DD-PBE0's was 39%, r²SCAN's 51% and PBEsol's 48%. Even the 16 d³ and d⁵ ions of V to Fe, which have little orbital moment, were all too small in size in HSE06, by 30 to 57%. The 5 d⁷ and d⁸ ions of Co, Ni and Cu, whose orbital term is left out, were all too large, by 15 to 216%. For nuclei other than transition-metal guests' own, the method passed its check against 73 measured couplings of 45 centres: HSE06's median error in a coupling's size was 7%, with 65 within 30%. DD-PBE0's was 7%, r²SCAN's 10% and PBEsol's 19%. HSE06's median error in 16 measured quadrupole couplings' sizes was 8%, and 58 of 71 centres had the point group of their source's model. Signs weren't checked, and many of the measured values were read from abstracts or from others' tables. Another 8 measured centres have no finished calculation.", "known_error": "In tests in HSE06 on a few centres, the largest coupling of the atom with the most spin changed by up to 7% in a cell twice as large (5 centres, in SiC, AlN, Si₃N₄ and HfO₂), by up to 3% with a higher cutoff and finer grids (9 centres), and by under 1% when relaxed further (10). In the first two of those tests, weaker couplings changed by up to 11% and 6%. All of those were at the Γ point. For five more centres in smaller cells of InGaZnO₄, In₂O₃ and ZnO, three of them at a mean-value point, the higher cutoff and finer grids changed none by over 4%. In narrower gaps the spin reaches further, and the errors are larger: for Se⁺ in Si, in PBEsol, 512 sites on a mesh changed the nearest Si's coupling by about 20%, and a weaker one by over a factor of two. Each PAW file was tested on a few small radicals or free ions, against all-electron X2C in PySCF in the same functional, with the coupling's operator by our own code. Each isotope below has VASP's error in a for the worst test with s-like spin, and for the worst with pure p or d spin, whose a comes from polarisation alone, where there was such a test. Those errors are percentages of the all-electron HSE06 value, and a positive one lies on the side away from zero. With p or d spin, much of r²SCAN's and PBEsol's difference from HSE06 in a is this error in the core's treatment, so b and the atoms' spins compare the functionals more fairly. The field gradients weren't tested in that way. Quadrupole couplings of B, Zn, Ga, Ge and In may be somewhat off. Searching 47 defects again, with three times the random moves, found a state that was over 0.1 eV lower at 5 of their 154 stable charges (3%), all in oxides.", "definitions": "Couplings are for H = S·A·I, with the state's whole spin S, and include the sign of the isotope's magnetic moment. The isotropic part a is the contact term. The axial part b is half of the dipolar principal value of largest size, so an axial tensor has a + 2b along its axis and a − b across it. At g = 2, 28.0 MHz splits a line by 1 mT. Vzz is the electric field gradient's principal value of largest size, and η is |Vxx − Vyy|/|Vzz|. In the methods other than HSE06, b and Vzz are from the principal values whose axes lie nearest to HSE06's. An atom's spin is the net spin, in electrons, of all the space that is nearer to it than to any other atom, so a vacancy's is shared among its neighbours. The parts by angular momentum are those within its PAW sphere, which misses much of a diffuse orbital and can take in some of a neighbour's. Places are in Å from the defect's middle. They and the axes are in the Cartesian frame of the primitive cell below. A small v is a vacancy.", "notes": ["Spin lies in the d shell of Co. Except in high-spin d⁵ and octahedral d³, the missing orbital term can change its couplings by up to a factor of three, or even their sign."], "structure_in_HSE06": {"in_words": "One Co lies on a 4-fold site of In, with 4 P at 2.39 Å.", "atoms_as_element_x_y_z_spin": ["Co 0.00 0.00 0.00 2.60", "P 1.38 1.38 1.38 0.04", "P -1.38 -1.38 1.38 0.04", "P 1.38 -1.38 -1.39 0.04", "P -1.38 1.38 -1.38 0.04"]}, "spin_on_all_atoms_by_element": {"HSE06": {"Co": 2.6, "In": 0.12, "P": 0.27}, "DD-PBE0": {"Co": 2.4, "In": 0.16, "P": 0.44}, "r²SCAN": {"Co": 2.4, "In": 0.15, "P": 0.45}, "PBEsol": {"Co": 2.15, "In": 0.21, "P": 0.64}, "PBEsol on the mesh": {"Co": 2.15, "In": 0.21, "P": 0.64}}, "isotopes": {"⁵⁹Co": {"I": "7/2", "γ/2π_MHz/T": 10.077, "Q_barn": 0.42, "natural_abundance_percent": 100.0, "tests_on_radicals": {"with pure d spin": {"all_electron_a_in_HSE06_MHz": -307, "VASP's_error_percent": {"HSE06": 6, "r²SCAN": 34, "PBEsol": 7}}}}, "³¹P": {"I": "1/2", "γ/2π_MHz/T": 17.251, "natural_abundance_percent": 100.0, "tests_on_radicals": {"with s-like spin": {"all_electron_a_in_HSE06_MHz": 1159, "VASP's_error_percent": {"HSE06": 2, "r²SCAN": -4, "PBEsol": 3}}, "with pure p spin": {"all_electron_a_in_HSE06_MHz": 131, "VASP's_error_percent": {"HSE06": 14, "r²SCAN": -21, "PBEsol": 31}}, "VASP's_error_in_b_in_HSE06_percent": -1}}, "¹¹⁵In": {"I": "9/2", "γ/2π_MHz/T": 9.386, "Q_barn": 0.77, "natural_abundance_percent": 95.71, "tests_on_radicals": {"with s-like spin": {"all_electron_a_in_HSE06_MHz": 3007, "VASP's_error_percent": {"HSE06": -1, "r²SCAN": 1, "PBEsol": 4}}, "with pure p spin": {"all_electron_a_in_HSE06_MHz": -489, "VASP's_error_percent": {"HSE06": 8, "r²SCAN": 53, "PBEsol": 2}}, "VASP's_error_in_b_in_HSE06_percent": 2}}}, "about_the_shells": "No symmetry was imposed on the runs. The approximate point group has those of the crystal's operations that keep the nearby atoms within 0.07 Å (0.2 Å in a flexible network, if its bonds match), and the main spins and their couplings within 15%, in HSE06 or on a mesh if one was run. Spins and tensors are averaged over it, since the supercell and its k-point often have less symmetry than the defect. Where they split like nuclei by more than that, the group found is too low. A shell is the nuclei of one element that lie about as far from the defect's middle and whose principal values match within about 5% of the largest, by symmetry or by chance. Its values are their mean, and its place, neighbours and axis are those of one of them. Only the defect's own atoms, those with the most spin and the most strongly coupled are given, and none that lies nearly as close to the defect's image in the next cell. The values are for one frozen structure, whose spin can be gathered on fewer atoms than ESR finds. A real centre that hops or tunnels between like distortions shows their average, and one on another of the host's sites may differ.", "approximate_point_group": "Td", "shells": [{"nucleus": "⁵⁹Co", "count": 1, "role": "the defect's own and the one with the most spin in HSE06", "place_Å": "0.00 0.00 0.00", "neighbours": "4 P at 2.39 Å", "spin_on_each_atom": {"HSE06": 2.605, "DD-PBE0": 2.398, "r²SCAN": 2.405, "PBEsol": 2.15, "PBEsol on the mesh": 2.15}, "spin_in_its_sphere_in_HSE06": {"s": 0.015, "p": 0.055, "d": 2.44}, "isotropic_a_MHz": {"HSE06": -89.4, "DD-PBE0": -78.7, "r²SCAN": -64.2, "PBEsol": -62.3, "PBEsol on the mesh": -62.4}, "core's_part_of_a_in_HSE06_MHz": -212, "axial_b_MHz": {"HSE06": 0.0, "DD-PBE0": 0.0, "r²SCAN": 0.0, "PBEsol": 0.0, "PBEsol on the mesh": 0.0}, "principal_values_in_HSE06_MHz": [-89.4, -89.4, -89.4], "quadrupole_coupling_eQVzz/h_MHz": {"HSE06": 0.0, "DD-PBE0": 0.0, "r²SCAN": 0.0, "PBEsol": 0.0, "PBEsol on the mesh": 0.0}}, {"nucleus": "³¹P", "count": 4, "place_Å": "-1.38 -1.38 1.38", "from_the_nearest_atom_with_the_most_spin_Å": 2.39, "neighbours": "1 Co at 2.39 Å and 3 In at 2.55 Å", "spin_on_each_atom": {"HSE06": 0.043, "DD-PBE0": 0.071, "r²SCAN": 0.073, "PBEsol": 0.098, "PBEsol on the mesh": 0.098}, "spin_in_its_sphere_in_HSE06": {"s": 0.007, "p": 0.009, "d": 0.002}, "isotropic_a_MHz": {"HSE06": 48.4, "DD-PBE0": 55.0, "r²SCAN": 58.9, "PBEsol": 58.9, "PBEsol on the mesh": 58.8}, "axial_b_MHz": {"HSE06": 2.57, "DD-PBE0": 4.68, "r²SCAN": 4.61, "PBEsol": 6.61, "PBEsol on the mesh": 6.6}, "principal_values_in_HSE06_MHz": [53.5, 45.8, 45.8], "axis_of_b_in_HSE06": "-0.58 -0.58 0.58"}, {"nucleus": "¹¹⁵In", "count": 12, "place_Å": "2.90 -2.91 -0.03", "from_the_nearest_atom_with_the_most_spin_Å": 4.11, "neighbours": "4 P at 2.55 to 2.57 Å", "spin_on_each_atom": {"HSE06": 0.008, "DD-PBE0": 0.011, "r²SCAN": 0.01, "PBEsol": 0.013, "PBEsol on the mesh": 0.013}, "spin_in_its_sphere_in_HSE06": {"s": 0.002, "p": 0.004, "d": 0.002}, "isotropic_a_MHz": {"HSE06": 16.9, "DD-PBE0": 19.1, "r²SCAN": 16.7, "PBEsol": 19.9, "PBEsol on the mesh": 19.9}, "axial_b_MHz": {"HSE06": 0.94, "DD-PBE0": 1.23, "r²SCAN": 1.18, "PBEsol": 1.52, "PBEsol on the mesh": 1.51}, "principal_values_in_HSE06_MHz": [18.8, 16.0, 15.9], "axis_of_b_in_HSE06": "0.45 -0.45 0.78"}, {"nucleus": "³¹P", "count": 12, "place_Å": "4.41 -1.47 -4.42", "from_the_nearest_atom_with_the_most_spin_Å": 6.41, "neighbours": "4 In at 2.56 to 2.57 Å", "spin_on_each_atom": {"HSE06": 0.006, "DD-PBE0": 0.009, "r²SCAN": 0.01, "PBEsol": 0.013, "PBEsol on the mesh": 0.013}, "spin_in_its_sphere_in_HSE06": {"s": 0.001, "p": 0.004}, "isotropic_a_MHz": {"HSE06": 5.52, "DD-PBE0": 6.88, "r²SCAN": 7.65, "PBEsol": 8.96, "PBEsol on the mesh": 8.95}, "axial_b_MHz": {"HSE06": 0.78, "DD-PBE0": 1.11, "r²SCAN": 1.12, "PBEsol": 1.53, "PBEsol on the mesh": 1.52}, "principal_values_in_HSE06_MHz": [7.08, 4.78, 4.69], "axis_of_b_in_HSE06": "-0.64 0.42 0.64"}, {"nucleus": "¹¹⁵In", "count": 12, "place_Å": "5.89 -5.90 -0.01", "from_the_nearest_atom_with_the_most_spin_Å": 8.34, "neighbours": "4 P at 2.56 Å", "spin_on_each_atom": {"HSE06": 0.001, "DD-PBE0": 0.002, "r²SCAN": 0.002, "PBEsol": 0.002, "PBEsol on the mesh": 0.002}, "spin_in_its_sphere_in_HSE06": {"p": 0.001}, "isotropic_a_MHz": {"HSE06": 2.68, "DD-PBE0": 3.63, "r²SCAN": 3.58, "PBEsol": 5.0, "PBEsol on the mesh": 4.97}, "axial_b_MHz": {"HSE06": 0.16, "DD-PBE0": 0.23, "r²SCAN": 0.23, "PBEsol": 0.31, "PBEsol on the mesh": 0.31}, "principal_values_in_HSE06_MHz": [3.01, 2.53, 2.51], "axis_of_b_in_HSE06": "0.47 -0.47 0.74"}, {"nucleus": "¹¹⁵In", "count": 12, "place_Å": "2.94 -2.95 5.89", "from_the_nearest_atom_with_the_most_spin_Å": 7.21, "neighbours": "4 P at 2.55 to 2.56 Å", "spin_on_each_atom": {"HSE06": 0.0, "DD-PBE0": 0.0, "r²SCAN": 0.0, "PBEsol": 0.001, "PBEsol on the mesh": 0.001}, "isotropic_a_MHz": {"HSE06": 1.53, "DD-PBE0": 2.15, "r²SCAN": 2.01, "PBEsol": 2.85, "PBEsol on the mesh": 2.83}, "axial_b_MHz": {"HSE06": 0.08, "DD-PBE0": 0.11, "r²SCAN": 0.11, "PBEsol": 0.16, "PBEsol on the mesh": 0.16}, "principal_values_in_HSE06_MHz": [1.68, 1.46, 1.43], "axis_of_b_in_HSE06": "0.54 -0.54 0.65"}, {"nucleus": "¹¹⁵In", "count": 12, "place_Å": "2.95 -5.90 -2.96", "from_the_nearest_atom_with_the_most_spin_Å": 7.23, "neighbours": "4 P at 2.56 Å", "spin_on_each_atom": {"HSE06": 0.0, "DD-PBE0": 0.0, "r²SCAN": 0.0, "PBEsol": 0.0, "PBEsol on the mesh": 0.0}, "isotropic_a_MHz": {"HSE06": -0.73, "DD-PBE0": -0.93, "r²SCAN": -1.11, "PBEsol": -1.28, "PBEsol on the mesh": -1.3}, "axial_b_MHz": {"HSE06": 0.04, "DD-PBE0": 0.04, "r²SCAN": 0.05, "PBEsol": 0.04, "PBEsol on the mesh": 0.04}, "principal_values_in_HSE06_MHz": [-0.8, -0.76, -0.66]}, {"nucleus": "¹¹⁵In", "count": 6, "place_Å": "0.00 0.00 5.89", "from_the_nearest_atom_with_the_most_spin_Å": 5.89, "neighbours": "4 P at 2.55 to 2.56 Å", "spin_on_each_atom": {"HSE06": 0.0, "DD-PBE0": 0.0, "r²SCAN": 0.0, "PBEsol": 0.0, "PBEsol on the mesh": 0.0}, "isotropic_a_MHz": {"HSE06": 0.37, "DD-PBE0": 0.53, "r²SCAN": 0.6, "PBEsol": 0.72, "PBEsol on the mesh": 0.68}, "axial_b_MHz": {"HSE06": 0.1, "DD-PBE0": 0.1, "r²SCAN": 0.1, "PBEsol": 0.1, "PBEsol on the mesh": 0.1}, "principal_values_in_HSE06_MHz": [0.57, 0.28, 0.26], "axis_of_b_in_HSE06": "0.00 0.00 1.00"}], "agreement_between_methods": {"about": "Each is against HSE06. The overlap is 1 − Σ|s − s′|/Σ(|s| + |s′|) over all atoms, and is 1 where their spins are the same. The counts and the mean are over the shells above that have a principal value of 5 MHz or more in HSE06, and the mean is of the changes' sizes, in the principal value whose axis lies nearest to that of HSE06's largest.", "DD-PBE0": {"overlap_of_the_atoms'_spins": 0.93, "shells_with_the_same_sign_of_a": "4 of 4", "same_strongest_shell": true, "mean_change_in_the_largest_principal_value_percent": 19}, "r²SCAN": {"overlap_of_the_atoms'_spins": 0.93, "shells_with_the_same_sign_of_a": "4 of 4", "same_strongest_shell": false, "mean_change_in_the_largest_principal_value_percent": 24}, "PBEsol": {"overlap_of_the_atoms'_spins": 0.85, "shells_with_the_same_sign_of_a": "4 of 4", "same_strongest_shell": false, "mean_change_in_the_largest_principal_value_percent": 39}}, "host_crystal": {"space_group": "F-43m", "primitive_cell_Å": ["2.9534 -2.9534 0.0000", "-2.9534 0.0000 -2.9533", "2.9534 2.9534 0.0000"], "supercell_matrix": [[-3, -6, -3], [-3, 0, 3], [-3, 0, -3]], "nearest_image_Å": 17.7}, "run_times": ["a rough start in PBEsol or PBEsol+U, an HSE06 relaxation, and the couplings in HSE06 and then in the three other methods, and in PBEsol on a mesh, in VASP (216 atoms): 28,571 s on 32 vCPUs (Intel Xeon)."]}